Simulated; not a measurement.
{"formula": "La2Ag3", "space_group": "Cmcm", "property": "plasma frequency and Fermi velocity", "method": {"name": "r²SCAN", "program": "The DFT code and BoltzTraP2 26.3.1", "known_error": "In our tests on 28 metals, its plasma frequencies missed the measured ones by 13% in the median and were mostly too high, most of all in the magnets Fe and FeSn, at 1.7 and 2.6 times the measured."}, "notes": ["BoltzTraP2 interpolated the bands from 3600 irreducible k-points. The sums over the Fermi surface are at 300 K, without spin–orbit coupling. The plasma frequency is Drude's, unscreened. All electrons are taken to have one mean free path λ, which isn't calculated. Correlations that make electrons heavier are left out.", "These are the figures of the magnetic order that is given, and can change much with that order."], "values": {"plasma_frequency_eV": 2.78, "rms_fermi_velocity_1e5_m_per_s": 3.08, "resistivity_times_mean_free_path_1e-16_ohm_m2": 21.8, "lowest_plasma_frequency_eV": 1.78, "highest_plasma_frequency_eV": 3.53, "resistivity_times_mean_free_path_along_best_axis_1e-16_ohm_m2": 13.9, "resistivity_times_mean_free_path_along_worst_axis_1e-16_ohm_m2": 45.1}, "structure": {"cell": {"a": 3.842, "b": 29.02, "c": 4.738}, "sites": [["La", "4c", 0, 0.0717, 0.25], ["La", "4c", 0, 0.7937, 0.25], ["Ag", "4c", 0, 0.3821, 0.25], ["Ag", "4c", 0, 0.4764, 0.25], ["Ag", "4c", 0, 0.6715, 0.25]], "relaxed_in": "r²SCAN", "starting_structure": "a calculated one from the Alexandria database"}, "ground_state": {"method": "r²SCAN", "program": "dft", "energy_above_hull_meV_per_atom": 17, "magnetic_order": "antiferromagnetic"}, "notes_on_the_results": {"notes": ["The plasma frequency is 3.53 eV along c, 2.75 along a and 1.78 along b, with a root mean square of 2.78. On their own k-mesh, these sums have 0.83 states per eV and atom at the Fermi level.", "The resistivity times λ is 13.9 × 10⁻¹⁶ Ω m² along c, 22.9 along a and 45.1 along b, with a harmonic mean of 21.8.", "The remaining notes are on the crystal's structure and ground state.", "Each spin is spread over several atoms or lies between them. The spin density's absolute value adds up to 0.50 μB per formula unit, and the moments within atomic spheres, without their signs, to 0.14. The state that counts as parallel spins has a net moment of 0.21 μB per formula unit, though part of that state's own spin density is opposed, so that its absolute value adds up to 0.48. DFT often gives a metal weak moments that the real one lacks, so this one's may not be real."]}, "run_times": {"this_property": ["r²SCAN single point with band energies, 37 runs (20 atoms, 280 k-points, spin-polarised): from 3.8 min to 14 min (both of those: bands at 240 k-points) on 16 vCPUs (Intel Xeon), summing to 4.2 h.", "BoltzTraP2, band interpolation and Boltzmann transport, 5 runs (20 atoms, 34 bands): from 5 s (45 irreducible k-points) to 27 s (1,392 irreducible k-points) on 16 vCPUs, summing to 56 s.", "BoltzTraP2, band interpolation and Boltzmann transport (20 atoms, 34 bands, 3,600 irreducible k-points): 55 s on 32 vCPUs (Intel Xeon).", "Together these used 67 vCPU-hours."]}}